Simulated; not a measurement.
{"formula": "K2TlScBr6", "space_group": "R3", "property": "spin–orbit splittings at the band edges", "method": {"name": "r²SCAN with spin–orbit coupling", "program": "dft", "known_error": "In our tests on 11 semiconductors with no atom heavier than tellurium, r²SCAN's split-off energies were typically 5% under the measured ones (in Carrier and Wei, arXiv:cond-mat/0403409), while its gaps are usually too narrow, and its spin splittings have had only one test against measurement (Sakano et al., arXiv:1205.3005)."}, "notes": ["The bands, and so the gap, were made self-consistent with spin–orbit coupling, with no atom moved.", "Coordinates of k are in the reciprocal axes of the conventional cell.", "The remaining notes are on the crystal's structure and ground state.", "The gap of a halide in r²SCAN+rVV10 is typically 25 to 35% too narrow, by our tests."], "values": {"r²SCAN_gap_without_the_coupling_eV": 3.18, "r²SCAN_gap_with_the_coupling_eV": 3.1, "valence_top_at": "near k = (0, 0, 1)", "conduction_bottom_at": "near k = (0.5, −0.04, 0.42)", "valence_spin_splitting_meV": 3, "conduction_spin_splitting_meV": 13, "conduction_spin_splitting_coefficient_α_eV_Å": 0.17}, "structure": {"cell": {"a": 7.937, "c": 19.385}, "sites": [["K", "3a", 0, 0, 0], ["K", "3a", 0, 0, 0.4847], ["Tl", "3a", 0, 0, 0.2104], ["Sc", "3a", 0, 0, 0.7018], ["Br", "9b", 0.0351, 0.4142, 0.4438], ["Br", "9b", 0.0788, 0.6935, 0.2859]], "relaxed_in": "r²SCAN+rVV10", "starting_structure": "a calculated one from the Alexandria database"}, "ground_state": {"method": "r²SCAN+rVV10", "program": "dft", "energy_above_hull_meV_per_atom": 46, "magnetic_order": "none"}, "notes_on_the_results": {"notes": ["Without the coupling, the conduction edge at the zone-boundary point k = (0.5, 0, 0.5) has three levels within 204 meV. With it, the second pair of levels there lies 160 meV higher than the first, and the third 248 meV higher. The closest fit to one threefold level has a split-off energy of 132 meV. That doesn't count as a value, since without the coupling another level lies 745 meV higher, and the coupling here may be strong enough to mingle the two.", "Without the coupling, the valence edge isn't a threefold level that lies clear of the other bands, so it gets no split-off energy.", "Spins at the valence edge: the band's two branches lie 3.5 meV apart. The edge lies 0.162 Å⁻¹ from the zone-boundary point k = (0, 0, 1.5), where time reversal makes them meet, and 13 meV higher than the band there. That is more than the splitting, so the edge has been moved by something else, and no linear coefficient describes it. Close to that point the band's branches part by 2αk, with α of 0.06 eV Å across [0 0 1] and next to nothing along it, which doesn't count as the edge's.", "Spins at the conduction edge: the band's two branches lie 13 meV apart. The edge lies 0.047 Å⁻¹ from the zone-boundary point k = (0.5, 0, 0.5), where time reversal makes them meet, and 3.5 meV lower than the band there. Near that point they part by 2αk, with a linear coefficient α of 0.17 eV Å roughly across [3 −1 2] and next to nothing along it. The spins circle round the point at right angles to k, in Rashba's pattern. Their component along any one axis makes up at most 54% of their squared length, with each direction of k weighted by its splitting squared. The points that are equivalent to it, or nearly, have other axes, and over them all the share is 37%. Rashba's pattern makes up 86% of the spins' squared length, with the same weights."]}, "run_times": {"this_property": ["r²SCAN single point, 2 runs (10 atoms): 10 s (3×3×3 k-mesh) and 26 s (5×5×5 k-mesh) on 4 vCPUs (Intel Xeon).", "r²SCAN single point with band energies, 3 runs (10 atoms, 3×3×3 k-mesh): from 16 s (bands at 15 k-points) to 29 s (bands at 48 k-points) on 4 vCPUs (Intel Xeon), summing to 73 s.", "r²SCAN+SOC single point with band energies (10 atoms, 3×3×3 k-mesh, with a search for the band edges over many further k-points): 26 s on 16 vCPUs (Intel Xeon).", "Together these used 14 vCPU-minutes."]}}